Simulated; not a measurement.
{"formula": "NbO(AsO4)", "space_group": "P4/n", "property": "elastic stiffness", "method": {"name": "r²SCAN, from the stresses under strains of about 1% with the atoms relaxed, at 0 K", "program": "dft", "known_error": "In our tests of r²SCAN on semiconductors and insulators without moments, the bulk modulus was typically 6% from the measured one (167 crystals), and the shear modulus 4%, mostly too high (57)."}, "notes": ["The constants are the independent ones, in Voigt's notation, with x along a and y in the plane of a and b.", "The first three moduli are a polycrystal's, as Hill's means of Reuss's and Voigt's bounds, and they give the sound speeds and the Debye temperature. The hydrostatic bulk modulus is a single crystal's, in the limit of zero pressure. The minimum conductivity is Cahill's estimate of what vibrations alone would carry in the same solid fully disordered, at high temperature, and isn't the crystal's.", "An elastically stable crystal can still have unstable vibrations.", "The remaining notes are on the crystal's structure and ground state.", "In a wide-gap oxide of Ti, V, Nb, Ta, Mo or W, the gap in r²SCAN is typically 0 to 15% below the measured edge of absorption, by our tests."], "structure": {"origin_choice": 2, "cell": {"a": 6.569, "c": 4.083}, "sites": [["Nb", "2c", 0.25, 0.25, 0.2932], ["As", "2a", 0.25, 0.75, 0], ["O", "2c", 0.25, 0.25, 0.7257], ["O", "8g", 0.0464, 0.6974, 0.7675]], "relaxed_in": "r²SCAN", "starting_structure": "a calculated one, made by putting other elements into a structure from the Materials Project or the Crystallography Open Database and relaxing it with the learned potential PET-OMat"}, "values": {"bulk_modulus_GPa": 58.6, "shear_modulus_GPa": 53.9, "young_modulus_GPa": 124, "poisson_ratio": 0.15, "elastically_stable": true, "elastic_constants_GPa": {"C11": 175, "C12": -21.5, "C13": 30.1, "C33": 102, "C44": 46.7, "C66": 52.4, "C16": 3.0}, "density_g_per_cm3": 4.67, "hydrostatic_bulk_modulus_GPa": 58.4, "bulk_modulus_bounds_GPa": [58.4, 58.8], "shear_modulus_bounds_GPa": [51.2, 56.7], "universal_anisotropy_index": 0.54, "bulk_over_shear_modulus": 1.09, "young_moduli_along_x_y_z_GPa": [160, 160, 90.2], "linear_compressibilities_along_x_y_z_per_TPa": [5.2, 5.2, 6.73], "longitudinal_sound_speed_km_per_s": 5.29, "transverse_sound_speed_km_per_s": 3.4, "mean_sound_speed_km_per_s": 3.73, "debye_temperature_K": 478, "minimum_lattice_thermal_conductivity_W_per_m_K": 1.2}, "ground_state": {"method": "r²SCAN", "program": "dft", "energy_above_hull_meV_per_atom": 0, "magnetic_order": "none"}, "run_times": {"this_property": ["r²SCAN relaxation in a fixed cell for the elastic constants (14 atoms, 128 k-points, 6 steps): 84 s on 4 vCPUs (AMD EPYC 7R43).", "r²SCAN relaxation in a fixed cell for the elastic constants, 3 runs (14 atoms, 128 k-points): from 6 s (2 steps) to 18 s (6 steps) on 16 vCPUs, summing to 38 s.", "r²SCAN relaxation in a fixed cell for the elastic constants (14 atoms, 128 k-points, 6 steps): 4 s on one H100 GPU.", "Together these used 16 vCPU-minutes and 4 s of an H100."]}}